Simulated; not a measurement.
{"formula": "NaTl", "space_group": "P6_3/mmc", "property": "optical response and colour of a metal", "method": {"name": "r²SCAN", "program": "dft", "known_error": "In our tests on 21 metals, its reflectance near 633 nm missed the measured one by 4 percentage points in the median, but by 19 to 28 in copper, TiN and AuAl₂, and in an earlier test by 38 in VN."}, "notes": ["The spectrum is that of independent particles, without local fields or spin–orbit coupling. The free electrons' damping isn't calculated, but taken as 0.1 eV. The transitions between bands are smeared by 0.1 eV, and their lifetimes, which would smooth peaks and dips, are left out.", "A reflectance is a flat surface's at normal incidence, and the colour is that of its mirror reflection in daylight. They and ε are means over polarisations. The film is free-standing and has that mean ε, and the sunlight is AM1.5G. The sphere is far smaller than the wavelength, and a value for a range is a mean over photon energy. The dip is the lowest clear local minimum from 390 to 750 nm, and its place is only rough.", "The lowest plasmon is taken as the first energy at which ε₁ rises through zero with an ε₂ under 2, or under 5 if that zero is sharp. The strongest peak of energy loss can lie far higher. Over 8 eV ε₁ often grazes zero, so the plasmon can be many eV wide, and another zero could have counted. Its energy hasn't been tested against measurement.", "The remaining notes are on the crystal's structure and ground state.", "A real form can lie above another if it is made at high pressure or temperature. DFT can also misrank two forms, as r²SCAN puts rutile above anatase, and hcp Co above bcc."], "structure": {"cell": {"a": 5.161, "c": 10.276}, "sites": [["Na", "4f", "1/3", "2/3", 0.5797], ["Tl", "2b", 0, 0, 0.25], ["Tl", "2c", "1/3", "2/3", 0.25]], "relaxed_in": "r²SCAN", "starting_structure": "a calculated one from the Materials Project"}, "values": {"unscreened_plasma_energy_of_free_electrons_eV": 2.18, "least_unscreened_plasma_energy_over_polarisations_eV": 0.95, "polarisation_of_plasmon_and_onset": "across c", "lowest_plasmon_eV": 9.29, "interband_onset_eV": null, "reflectance_percent": {"450 nm": 61, "550 nm": 69, "633 nm": 67, "650 nm": 66}, "permittivity_at_633_nm": {"ε1": -13, "ε2": 16}, "dip_in_reflectance": {"wavelength_nm": 480, "reflectance_percent": 53}, "interband_ε2": {"0.5 eV": 22, "0.75 eV": 28, "1 eV": 42, "1.25 eV": 62, "1.5 eV": 46, "2 eV": 16, "3 eV": 7.5, "5 eV": 2.6}, "plasmonic_quality_−ε1/ε2_at_633_nm": 0.8, "colour_CIELAB": {"L*": 86, "a*": -1, "b*": 6, "C*": 6}, "sunlight_absorbed_by_an_opaque_piece_percent": 36, "daylight_through_a_10_nm_film_percent": 30, "width_of_hyperbolic_range_eV": 0.0, "absorption_of_a_small_sphere_in_water_um2_per_um3": {"400 to 700 nm": 17, "700 to 1350 nm": 3.5}, "mean_interband_ε2_from_800_to_2500_nm": 43}, "ground_state": {"method": "r²SCAN", "program": "dft", "energy_above_hull_meV_per_atom": 47, "magnetic_order": "none"}, "notes_on_the_results": {"notes": ["The free electrons' plasma energy is 2.18 eV (2.6 across c and 0.9 along c). The plasmon is given for light polarised across c, where the crystal conducts best. That polarisation's ε₁ first rises through zero at 0.31 eV, but with an ε₂ of 40 that is too damped to count as a plasmon. The lowest zero that is sharp, or has little loss, is the plasmon at 9.29 eV. By axis, the lowest plasmons are: none under 8 eV (a zero at 0.31 eV is too damped) across c and 4.37 eV (a zero at 0.20 eV is too damped) along c.", "Up to 8 eV, the mean ε₂ of the transitions between bands has local peaks of 64 at 1.3 eV, 2.6 at 5.0 eV and 2.3 at 6.2 eV. For light polarised across c, the ε₂ of the transitions between bands is already over 1 at 0.3 eV, the lowest energy that is looked at, so no onset is given. A clear window, in which it stays under 1 just above the plasmon, is looked for only where the plasmon lies under 5 eV.", "At 633 nm, by axis, ε is −23 + 17i across c and 8.2 + 14i along c. Depending on the polarisation, it reflects 80% across c and 42% along c, a contrast of 38 points.", "Between 0.5 and 5 eV, a small sphere of it in water absorbs with its most prominent peak at 2.52 eV, where its cross-section for each volume is 27 μm² per μm³ and ε is −6.6 + 8.4i for the polarisation that absorbs most. By 5 eV that cross-section has risen further, to 222. The sphere's plasmon needs ε₁ near −3.5 and a small ε₂.", "From 5.42 eV to 6.37 eV, ε₁ is negative for one polarisation and positive for another, and that is the widest of several such stretches. But to count as hyperbolic it has to be larger in size than ε₂ in both, and no such range is 0.05 eV wide. Within that stretch it comes nearest at 5.92 eV, where ε is −2.1 + 1.1i across c and 2.3 + 2.5i along c.", "The remaining notes are on the crystal's structure and ground state.", "The crystal lies 47 meV per atom above another structure of this formula, a measured one (COD 1522845) in space group Fd-3m."]}, "run_times": {"this_property": ["r²SCAN single point with independent-particle optics (8 atoms, 405 k-points, 110 bands, k·p interpolation between the k-points): 43 s on 4 vCPUs (AMD EPYC)."]}}